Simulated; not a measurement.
{"formula": "LiMnPuO6", "space_group": "P-31c", "property": "band gap", "method": {"name": "HSE06, without phonons or spin–orbit coupling", "program": "dft", "known_error": "We have no test on such magnets, and in our tests on four magnetic dioxides of actinides HSE06 missed the measured gap by 0.3 eV on average."}, "notes": ["The least direct gap is taken within one spin.", "Excitations within a partly filled d shell can absorb light far below this gap.", "Spin–orbit coupling, which is left out, splits a partly filled f shell, and may change this gap markedly.", "The remaining notes are on the crystal's structure and ground state.", "A partly filled 5f shell has several states in r²SCAN, and a calculation can end in one that is up to 0.1 eV per atom above the lowest, with another gap and another ranking of the magnetic orders.", "r²SCAN puts the filled 5f levels of plutonium too high and the empty ones too low, so the real gap may be much wider than r²SCAN's, as it was by 1.5 to 2 eV in our tests of three dioxides.", "r²SCAN can choose the wrong magnetic order, or give one to a crystal that really has none."], "caution": "The crystal's structure or ground state is in some doubt; see the notes after the results.", "values": {"band_gap_eV": 2.55, "gap_type": "indirect, but nearly direct", "valence_top_at": "Γ", "conduction_bottom_at": "M", "least_direct_gap_eV": 2.58, "least_direct_gap_at": "Γ", "band_gap_with_spin_orbit_eV": null}, "structure": {"cell": {"a": 5.121, "c": 9.16}, "sites": [["Li", "2b", 0, 0, 0], ["Mn", "2c", "1/3", "2/3", 0.25], ["Pu", "2d", "2/3", "1/3", 0.25], ["O", "12i", 0.0159, 0.3649, 0.1377]], "relaxed_in": "r²SCAN", "starting_structure": "a calculated one from the Alexandria database"}, "ground_state": {"method": "r²SCAN", "program": "dft", "energy_above_hull_meV_per_atom": 139, "band_gap_eV": 1.38, "band_gap_with_spin_orbit_eV": 1.09, "magnetic_order": "ferromagnetic", "kind_of_order_is_decided_in_this_method": false}, "notes_on_the_results": {"notes": ["Both edges belong to the majority spin.", "HSE06 with spin–orbit coupling isn't set up here for magnets. The change that the coupling makes in r²SCAN would leave a gap of 2.25 eV, but what it does to this partly filled shell there needn't hold in HSE06.", "The remaining notes are on the crystal's structure and ground state.", "The ground state's moments on plutonium are the spins alone, without the orbital moments that spin–orbit coupling brings. The real moments on plutonium, and their order, may be quite different, or they may vanish.", "The magnetic order is undecided, since the lowest states are too close to rank with confidence.", "The gap depends on the order: in r²SCAN and on the same k-points, another state, with opposed spins and no net moment, has a gap that is 0.06 eV wider."]}, "run_times": {"this_property": ["HSE06 single point with band energies, 2 runs (18 atoms, 48 k-points, bands at 3 k-points, spin-polarised): 2.2 to 2.4 min each on 16 vCPUs (Intel Xeon).", "PBEsol+U single point, 2 runs (18 atoms, 18 k-points, spin-polarised): 15 s each on 4 vCPUs (Intel Xeon).", "PBEsol+U search for the lowest filling of the orbitals (18 atoms, 18 k-points, spin-polarised, light settings): 2.3 min on 4 vCPUs (Intel Xeon).", "Together these used 85 vCPU-minutes."]}}